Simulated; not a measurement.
{"step": "MoO2I2* → MoO2I* + I*", "covered_by": "B*, 26 in the cell, or 23.2 a nm²", "face": "Mo(110)", "about": "Part of a network of reactions for the thermal atomic layer deposition of Mo on itself. The slab was cut from the crystal at rev-vdW-DF2's lattice (a = 3.149 Å), and is 6.7 Å thick, with its lowest 50% of atoms held. In rev-vdW-DF2's tests of this slab with Cl, CO and an adatom, a finer k-mesh than the energies' moved an energy of adsorption by up to 0.03 eV (1.5%), a wider cell (where the site was the same) by 0.02 eV (0.8%), and more held layers by 0.02 eV (0.9%), where the percentages are of those energies' mean size. ", "method": "Plane-wave PAW DFT in our DFT code. rev-vdW-DF2 made the structures and vibrations, from starts that learned potentials proposed, and r²SCAN+rVV10, optB88-vdW and RPBE are single points on those structures. optB88-vdW is close kin to rev-vdW-DF2, so their agreement shows little. RPBE has no dispersion, so it binds large fragments too weakly, to the slab and to each other. A star marks what is adsorbed. Energies are electronic, with no zero-point energy unless they say so. PET-MAD ran with D3 dispersion. The slab is Mo64, with its lowest 32 atoms held, in a cell of 1.12 nm² by 25 Å, with a dipole correction. Its k-mesh is 2×2 shifted for structures and 3×3 for energies, which are extrapolated from a Gaussian smearing of 0.2 eV. Each energy had a search for lower electronic states. rev-vdW-DF2's also tested for a magnet, and the other methods have spin only where it found one. In a bond or a structure the slab's atoms are marked (s) and the layer's (l), and z is from the slab's highest atom under the layer alone. Atoms count as bonded within 1.22 times the sum of their covalent radii plus 0.1 Å, and hollows of different stacking aren't told apart. Wavenumbers are with the slab held still, so by the reduced mass the stretch of a bond to one of its atoms is too low, by up to about half where that atom is much the lighter. The layer is held still too, so the stretch of a heavy atom's bond to one of its light atoms can be several times too low. The layer serves as the surface. Its atoms stay near their places in the lowest arrangement found in which all touch the slab, and none of the slab's moves by over about 1.8 Å. Each energy is taken against that layer alone. Whatever the equation names is added to the whole layer. Whether such a layer would form, or last at a process's temperature, isn't tested here. Each reactant and product is at its lowest found, in a cell of its own with the whole layer. But MoO2I2* was sought by landing the free molecule, so a lower form may lie behind a barrier. A path may pass through such a form, and the values still count from the given one.", "the_layer_alone_in_rev-vdW-DF2": {"copies_by_their_bonds": {"B to 3 Mo": 22, "B to 4 Mo": 4}, "contacts_of_bonding_length_between_copies": {"B–B": 40}}, "search": "The learned potential PET-MAD began 18 scans and 40 guesses with the bonds half made, and refined the lowest. DFT tried 4 of its lowest paths, and a lower one may exist. Moves between sites are taken to be faster than the step.", "known_errors": ["Against 15 barriers of small molecules on Ru, Rh, Ir and NiAl, derived from measurements (three are those of functionals that match molecular beams, one of them RPBE), the mean absolute error was 0.41 eV (46% of the mean size) in rev-vdW-DF2, 0.50 (55%) in r²SCAN+rVV10, 0.35 (39%) in optB88-vdW and 0.16 (18%) in RPBE. On average rev-vdW-DF2 put the 7 from the gas 0.56 eV (77%) too low, the 5 splittings on the surface 0.29 eV (31%) too low and the 3 recombinations 0.28 eV (22%) too high. In rev-vdW-DF2, 29 differences between them of over 0.2 eV (0.87 on average) were 58% off, and 86% had the right sign. So rev-vdW-DF2 missed our pass mark (0.2 eV and 25%, with differences under 50% off and 85% right in sign). RPBE met it. Trends between faces are barely tested. No measured case had a halogen, a precursor or a large ligand, or was on Mo or a silicide.", "In all 26 whole reactions that were checked against tabulated enthalpies (of metal halides, carbonyls and RuO₄), all four methods put the way from the gaseous precursor to the film too far uphill, by a mean 1.6 to 1.9 eV a molecule (47% to 57% of the mean size). Their spread doesn't show this error, and how it's shared among the steps is unknown.", "That check is of clean faces. Among spectators only two values were checked, water's binding among O on Ru and CO's barrier to burning among O on Rh (with 0.44 of a layer, against the measured 0.5), and the mean absolute error was 0.18 eV (20% of the mean size) in rev-vdW-DF2, 0.33 (37%) in r²SCAN+rVV10, 0.18 (21%) in optB88-vdW and 0.27 (30%) in RPBE. These are too few for a pass.", "A lower arrangement may exist. A fragment that is no step's reactant has seldom had such a start.", "Of 161 random states and tops on covered faces, a search twice as long from another seed found one lower by over 0.1 eV for 29 (18%), by 1.12 eV at most, and only a higher one for 25. It found one for 1 of the 2 that had none.", "In 14 random cases with no spin in the narrower cells, VASP's r²SCAN+rVV10 gave the saddles' heights over their two ends within 0.008 eV of this program's on average (1.0% of their mean size), and 0.04 eV at worst."], "outcome": "On the lowest proposed path DFT couldn't converge this step's saddle, so the barrier is only an estimate, which may be too high or too low. The top is no stationary point: DFT relaxed it with its reacting coordinates held where PET-MAD's path was highest, and with springs on any other bond within the adsorbate that was about to part. Its distances from the slab were held too, as a first relaxation slid away from that point or was otherwise unsound. ", "top_above_the_reactants_eV": {"clean": {"rev-vdW-DF2": 0.35, "r²SCAN+rVV10": 0.39, "optB88-vdW": 0.29, "RPBE": 0.33}}, "top_above_the_free_molecule_eV": {"clean": {"rev-vdW-DF2": -5.93, "r²SCAN+rVV10": -6.62, "optB88-vdW": -5.85, "RPBE": -3.69}}, "in_rev-vdW-DF2": {"apart": {"MoO2I2*": "O to 1 B", "I*": "I to 1 B"}, "at_the_top": {"bonds_to_the_slab_Å": {"O5–B(l)": [1.35]}, "own_bonds_Å": {"Mo1–I2": 2.63, "Mo1–I3": 2.59, "Mo1–O4": 1.67, "Mo1–O5": 1.87}, "bader_charge_e": -0.52, "bader_charges_e": {"Mo1": 1.86, "I2": -0.23, "I3": -0.19, "O4": -0.67, "O5": -1.29}, "work_function_eV": {"the_layer_alone": 5.95, "with_it": 5.54}, "wavenumbers_cm-1": "31i 11 21 49 57 65 120 166 181 221 245 294 318 873 985", "structure_Å": "Mo1 0.00 0.00 4.09; I2 1.05 -2.37 4.58; I3 1.93 1.54 4.86; O4 -1.16 0.05 5.29; O5 -0.78 1.02 2.73; B(l) -1.38 1.47 1.60"}}, "notes": ["MoO2I2* is bound differently on the clean face (Mo to 4 Mo; I to 4 Mo (×2); O to 3 Mo (×2)), so the two faces' values are of unlike states.", "MoO2I2* is taken as it lands from the gas, with no full bond from its Mo to the slab. A form with one may be much lower, and may be the one in which it lands on another face.", "The two faces' tops are bound in unlike ways, so their difference includes a change of path."], "doubts": ["Some of these results are doubtful; see the notes after them."], "notes_on_the_results": {"doubts": ["On PET-MAD 109 of 112 starts of MoO2I2* on the clean face broke up, so it may split as it lands. Its state is only the lowest that stayed whole.", "Another path has a saddle in rev-vdW-DF2, at +0.52 eV from this top."]}, "run_times": ["a search for a fragment's layers with the learned potential PET-MAD (90 atoms): 1,291 s on 16 vCPUs (AMD EPYC).", "anneals by molecular dynamics, and relaxations with a learned potential, and not DFT (90 atoms): 108 s on one shared H100.", "relaxations with a learned potential, and not DFT (90 atoms): 1 s on one shared H100.", "rev-vdW-DF2 relaxation of a slab in our DFT code, 5 runs (90 atoms): 45 to 160 s each on 16 vCPUs (AMD EPYC, Intel Xeon).", "rev-vdW-DF2 single point on a slab in our DFT code, with a search for lower electronic states, 4 runs (90 to 95 atoms): 34 to 558 s each on 16 vCPUs (AMD EPYC, Intel Xeon).", "a search for a fragment's poses with the learned potential PET-MAD (95 atoms): 482 s on 16 vCPUs (Intel Xeon).", "a search for a step's saddles with the learned potential PET-MAD (95 atoms): 3,087 s on 16 vCPUs (Intel Xeon).", "rev-vdW-DF2 search for a saddle and its ends in our DFT code, with the learned potential PET-MAD choosing the steps, 2 runs (95 atoms): 2,473 to 5,308 s each on 16 vCPUs (AMD EPYC, Intel Xeon).", "r²SCAN+rVV10 single point on a slab in our DFT code, with a search for lower electronic states, 2 runs (90 to 95 atoms): 192 to 268 s each on 16 vCPUs (AMD EPYC, Intel Xeon).", "optB88-vdW single point on a slab in our DFT code, with a search for lower electronic states, 2 runs (90 to 95 atoms): 79 to 85 s each on 16 vCPUs (AMD EPYC, Intel Xeon).", "RPBE single point on a slab in our DFT code, with a search for lower electronic states, 2 runs (90 to 95 atoms): 64 to 146 s each on 16 vCPUs (Intel Xeon).", "rev-vdW-DF2 relaxation of a held top in our DFT code, with the learned potential PET-MAD choosing the steps (95 atoms): 78 s on 16 vCPUs (AMD EPYC).", "rev-vdW-DF2 force constants of an adsorbate by finite differences in our DFT code (95 atoms): 2,668 s on 16 vCPUs (Intel Xeon)."]}